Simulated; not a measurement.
{"material": "amorphous SiO₂/largely crystalline HfO₂ with an oxide layer of Rb, at 10.9×10¹⁴ cations/cm²", "family": "thinner and thicker dipole layers between amorphous silica and largely crystalline hafnia", "design": {"dopant": "Rb", "codopant": null, "share": 50, "cations": 12}, "added_cations_1e14_per_cm2": {"Rb": 10.88}, "method": "Learned potentials made this structure. NEP89 quenched the two films, and PET-MAD relaxed them, and then, with every mass set to 25 u, melted the middle of the stack at 5000 K, held it at 3200 K for 4.5 ps, cooled it to 1400 K in 9 ps and then to 100 K, and relaxed it. r²SCAN at 500 eV (PAW, Γ point, dipole correction) then relaxed it for up to 12 steps, towards 0.12 eV/Å. Atoms tagged 0 stayed where the potentials put them, and those tagged 2 moved as one body. The undoped stacks' and crystalline oxides' values were calculated beforehand in the DFT code, with the same PAW files. A threshold shift is the vacuum step of a blank, which is the same stack with a layer of HfO₂, less this stack's. The blank's layer has as many cations as this one. What HSE06 adds to the blank is taken from a blank with eight. No cell was tested for whether bonds still join the silica to the hafnia.", "check_against_measurements": "At this dose the method failed its check. With La, Al and Y, mean shifts from the blank were 0.37 V off, where predicting no shift gives 0.29, though the three came out in the measured order. From the stack with no layer, which wasn't the check's zero, they were 0.20 V off. The measured values were interpolated or scaled from other doses, and the other elements and quantities are unchecked at this one. No measured shift was compared for Rb.", "limits": "There is no silicon channel, gate metal or fixed charge, and the layer was put at the interface by hand. The potentials have no explicit long-range electrostatics. PET-MAD's energies favour large dipoles more than r²SCAN's do, so it probably exaggerates differences between layers. The slab's free faces can set its gap. The melt's height is fixed by an assumed volume for each oxide, which the added thickness mostly repeats.", "note": "This is one small glass. Its step scatters from glass to glass by 0.6 to 1.2 V, depending on the layer, so only the mean of many is a prediction. A state's shares are as the DFT code divides it among the atoms, and another division would give other shares.", "zero_of_the_shifts": "The blank only adds HfO₂ to HfO₂, which should shift nothing, yet its vacuum step lies 0.41 ± 0.05 V from that of the stack with no layer, for an unknown cause. So the zero of these shifts is unsure by about that much, and those from the blank were mostly more negative than the measured ones.", "threshold_shift_of_all_cells_V": {"mean": -2.973, "standard_error": 0.124, "cells": 98, "mean_from_the_stack_with_no_layer": -2.576}, "left_out_of_the_mean_because": "the gap was under 0.2 eV", "r2SCAN": {"vacuum_step_hafnia_less_silica_eV": 1.295, "slab_gap_eV": 0.042, "highest_filled_state_shares": {"O": 0.94, "Si": 0.0, "Hf": 0.01, "Rb": 0.05}, "lowest_empty_state_shares": {"O": 0.57, "Si": 0.4, "Hf": 0.0, "Rb": 0.03}, "threshold_shift_V": -2.363, "largest_force_left_eV_per_angstrom": 0.23, "dopants": {"Rb": {"effective_coordination_number": 4.87, "oxygen_bond_angstrom": 2.876, "share_of_its_oxygens_on_Si": 0.57, "share_of_its_oxygens_on_Hf": 0.46}}, "Si_O_Si_bridges": 43, "oxygens_on_one_Si": 9, "O_O_bonds": 0}, "structure_from_the_learned_potentials": {"cell_angstrom": [10.5, 10.5, 31.0], "elements": "O O Si O Si O Si O O O O Si O Si O O Si O O O O O O Si O O O O Si O O O Si Si Si O O Si O O Si O Si O O Si Si O O Si O Si Si O Si Si O O O O O O O O O O O Si O O Si Si Hf O O Hf O Hf Hf O O O O O O Hf O Hf O O O O O Hf Hf O Hf Hf O O Hf Hf O O Hf Hf Hf O O Hf O Hf O O O O O O Hf Hf O O O Hf O Hf O O O O O O O O O O O O Hf O O O Hf Hf Rb O Rb Rb O Rb Rb Rb Rb O Rb Rb Rb Rb O O O Rb", "tags": "111000110001001010101111110011110111101001001100010100001011100110110101222222112212222211212222122111211211212111222212121211211121111121121121111111111111111111", "positions_angstrom": [[7.466, 4.945, 10.486], [3.257, 5.963, 10.023], [0.605, 7.288, 11.348], [10.055, 2.446, 9.071], [4.059, 4.326, 6.121], [10.076, 6.903, 7.913], [3.349, 6.402, 11.624], [8.218, 1.999, 12.617], [9.13, 8.247, 6.034], [6.52, 6.773, 7.876], [8.006, 0.011, 5.966], [4.591, 9.037, 10.713], [5.602, 4.932, 6.055], [1.937, 6.441, 5.813], [1.094, 7.557, 9.843], [5.473, 0.71, 6.704], [8.59, 6.076, 10.216], [7.048, 4.171, 8.108], [1.046, 9.21, 14.518], [9.766, 10.467, 7.819], [0.135, 2.622, 11.479], [5.583, 8.005, 9.956], [3.541, 9.712, 9.68], [3.094, 0.758, 9.531], [6.586, 2.361, 10.296], [0.262, 8.648, 12.06], [3.003, 5.303, 5.275], [2.064, 6.485, 7.439], [9.512, 1.41, 11.863], [6.914, 0.486, 14.518], [2.045, 3.665, 9.703], [4.054, 5.435, 12.622], [3.913, 1.186, 6.548], [1.023, 9.84, 13.062], [6.476, 3.835, 9.615], [5.607, 10.248, 11.224], [1.751, 6.458, 12.103], [9.46, 9.825, 6.329], [6.902, 3.186, 14.641], [7.665, 1.368, 8.161], [1.809, 9.397, 6.071], [8.111, 7.56, 9.816], [6.841, 5.403, 7.053], [6.835, 9.361, 8.08], [9.065, 0.646, 10.436], [0.877, 2.536, 10.012], [6.793, 7.977, 8.935], [0.389, 10.054, 5.545], [3.007, 0.001, 5.838], [3.039, 9.237, 18.053], [3.948, 2.685, 5.829], [3.398, 4.557, 9.226], [1.074, 7.456, 8.274], [0.328, 6.162, 5.508], [9.141, 1.09, 8.835], [9.542, 6.713, 6.386], [3.261, 8.06, 17.019], [3.537, 4.511, 7.602], [3.04, 8.918, 19.72], [5.592, 1.923, 12.69], [9.781, 6.231, 11.263], [3.166, 1.264, 7.993], [1.465, 8.93, 7.634], [4.074, 1.66, 10.475], [3.881, 7.997, 11.742], [2.218, 7.992, 5.309], [10.234, 0.432, 12.916], [6.956, 1.881, 13.753], [8.254, 5.712, 6.273], [1.579, 1.082, 9.951], [6.946, 0.243, 7.21], [5.526, 1.415, 11.173], [9.897, 8.783, 25.287], [2.893, 2.286, 23.718], [8.142, 4.69, 25.714], [8.146, 0.875, 24.199], [9.891, 2.288, 23.716], [4.644, 0.875, 24.202], [8.128, 5.405, 20.035], [8.246, 1.401, 21.822], [2.893, 7.533, 23.702], [1.145, 9.927, 25.719], [8.087, 8.999, 21.787], [8.148, 9.932, 25.72], [9.895, 5.006, 23.899], [6.396, 8.784, 25.291], [6.394, 10.26, 23.91], [1.146, 6.121, 24.182], [1.137, 1.013, 22.098], [4.379, 3.502, 21.259], [4.642, 9.931, 25.725], [9.78, 9.479, 19.96], [9.9, 7.534, 23.699], [2.895, 3.539, 25.3], [6.394, 3.542, 25.295], [8.143, 2.246, 25.671], [2.915, 2.303, 21.66], [9.893, 3.54, 25.298], [9.896, 10.26, 23.904], [10.321, 2.577, 16.657], [4.681, 10.362, 20.212], [9.716, 2.953, 18.406], [4.646, 2.244, 25.675], [2.587, 6.272, 20.028], [6.398, 7.779, 21.506], [1.145, 0.874, 24.198], [10.14, 2.412, 21.631], [8.381, 4.486, 18.23], [1.145, 7.485, 25.658], [9.83, 7.927, 21.581], [1.145, 4.684, 25.716], [0.952, 5.206, 20.357], [6.669, 6.747, 19.795], [4.67, 6.455, 22.063], [6.395, 5.007, 23.894], [8.148, 7.491, 25.653], [6.39, 2.286, 23.715], [2.897, 5.004, 23.902], [2.966, 7.552, 21.513], [8.146, 6.124, 24.18], [6.132, 1.343, 20.039], [4.646, 4.688, 25.716], [8.171, 6.416, 22.015], [2.894, 8.782, 25.29], [0.152, 1.611, 19.849], [8.02, 0.092, 20.168], [1.14, 2.241, 25.672], [1.214, 8.856, 21.554], [6.461, 9.349, 19.837], [6.926, 4.062, 20.747], [6.397, 7.537, 23.701], [9.926, 6.614, 19.996], [9.586, 4.013, 20.638], [0.906, 4.222, 18.638], [8.445, 1.225, 18.584], [2.915, 1.071, 20.082], [4.648, 7.49, 25.653], [1.081, 6.402, 22.126], [6.12, 2.572, 21.597], [2.895, 10.258, 23.906], [1.395, 3.62, 21.599], [4.642, 8.908, 21.622], [4.645, 6.123, 24.181], [1.179, 10.296, 20.116], [9.678, 0.116, 16.063], [4.292, 10.318, 18.051], [9.142, 4.626, 15.402], [8.182, 8.867, 13.377], [2.368, 10.494, 12.544], [6.469, 5.573, 13.631], [4.16, 9.897, 14.553], [4.682, 5.07, 19.143], [6.319, 8.066, 17.341], [4.906, 4.141, 9.713], [2.247, 6.8, 14.941], [2.41, 2.157, 17.59], [2.748, 2.817, 12.844], [10.407, 7.546, 17.484], [4.605, 1.035, 22.111], [1.548, 9.967, 18.062], [8.12, 7.186, 15.418], [6.322, 1.905, 17.15]]}, "structure_after_r2SCAN": {"cell_angstrom": [10.5, 10.5, 31.0], "elements": "O O Si O Si O Si O O O O Si O Si O O Si O O O O O O Si O O O O Si O O O Si Si Si O O Si O O Si O Si O O Si Si O O Si O Si Si O Si Si O O O O O O O O O O O Si O O Si Si Hf O O Hf O Hf Hf O O O O O O Hf O Hf O O O O O Hf Hf O Hf Hf O O Hf Hf O O Hf Hf Hf O O Hf O Hf O O O O O O Hf Hf O O O Hf O Hf O O O O O O O O O O O O Hf O O O Hf Hf Rb O Rb Rb O Rb Rb Rb Rb O Rb Rb Rb Rb O O O Rb", "tags": "111000110001001010101111110011110111101001001100010100001011100110110101222222112212222211212222122111211211212111222212121211211121111121121121111111111111111111", "positions_angstrom": [[7.446, 4.939, 10.492], [3.214, 5.961, 10.047], [0.541, 7.323, 11.362], [10.055, 2.446, 9.071], [4.059, 4.326, 6.121], [10.076, 6.903, 7.913], [3.265, 6.394, 11.66], [8.291, 2.087, 12.469], [9.13, 8.247, 6.034], [6.52, 6.773, 7.876], [8.006, 0.011, 5.966], [4.556, 9.037, 10.718], [5.602, 4.932, 6.055], [1.937, 6.441, 5.813], [1.058, 7.548, 9.846], [5.473, 0.71, 6.704], [8.635, 6.032, 10.151], [7.048, 4.171, 8.108], [1.061, 9.264, 14.499], [9.766, 10.467, 7.819], [0.202, 2.668, 11.446], [5.561, 8.041, 9.931], [3.53, 9.718, 9.664], [3.084, 0.767, 9.547], [6.547, 2.355, 10.26], [0.244, 8.72, 12.033], [3.003, 5.303, 5.275], [2.064, 6.485, 7.439], [9.597, 1.458, 11.813], [7.224, 0.736, 14.536], [2.057, 3.668, 9.642], [3.912, 5.386, 12.658], [3.913, 1.186, 6.548], [1.075, 9.849, 13.025], [6.486, 3.854, 9.624], [5.558, 10.267, 11.241], [1.686, 6.512, 12.132], [9.46, 9.825, 6.329], [7.114, 3.467, 14.399], [7.665, 1.368, 8.161], [1.809, 9.397, 6.071], [8.079, 7.541, 9.82], [6.841, 5.403, 7.053], [6.835, 9.361, 8.08], [9.113, 0.634, 10.425], [0.901, 2.554, 9.975], [6.793, 7.977, 8.935], [0.389, 10.054, 5.545], [3.007, 0.001, 5.838], [3.964, 10.165, 17.743], [3.948, 2.685, 5.829], [3.403, 4.573, 9.232], [1.074, 7.456, 8.274], [0.328, 6.162, 5.508], [9.141, 1.09, 8.835], [9.542, 6.713, 6.386], [4.021, 8.918, 16.772], [3.537, 4.511, 7.602], [3.972, 9.888, 19.397], [5.675, 1.951, 12.695], [9.699, 6.32, 11.343], [3.166, 1.264, 7.993], [1.465, 8.93, 7.634], [4.049, 1.685, 10.489], [3.883, 7.961, 11.735], [2.218, 7.992, 5.309], [10.335, 0.518, 12.884], [7.111, 2.063, 13.676], [8.254, 5.712, 6.273], [1.559, 1.08, 9.91], [6.946, 0.243, 7.21], [5.502, 1.446, 11.186], [10.949, 9.724, 24.876], [3.945, 3.227, 23.307], [9.194, 5.631, 25.303], [9.198, 1.817, 23.788], [10.943, 3.229, 23.304], [5.696, 1.817, 23.791], [9.18, 6.358, 19.62], [9.298, 2.366, 21.407], [3.945, 8.474, 23.291], [2.197, 10.869, 25.308], [9.127, 9.949, 21.37], [9.2, 10.873, 25.309], [10.947, 5.947, 23.488], [7.448, 9.726, 24.88], [7.446, 11.201, 23.498], [2.198, 7.062, 23.771], [2.187, 1.982, 21.669], [5.462, 4.454, 20.838], [5.694, 10.872, 25.313], [10.834, 10.434, 19.565], [10.952, 8.475, 23.288], [3.947, 4.48, 24.889], [7.446, 4.483, 24.884], [9.195, 3.187, 25.26], [3.984, 3.282, 21.252], [10.945, 4.481, 24.886], [10.948, 11.201, 23.492], [11.239, 3.533, 16.113], [5.717, 11.3, 19.841], [10.759, 3.901, 17.946], [5.698, 3.185, 25.264], [3.655, 7.206, 19.603], [7.446, 8.711, 21.088], [2.197, 1.816, 23.786], [11.185, 3.394, 21.216], [9.42, 5.426, 17.794], [2.197, 8.426, 25.246], [10.878, 8.863, 21.183], [2.197, 5.625, 25.304], [2.01, 6.15, 19.908], [7.719, 7.692, 19.362], [5.72, 7.398, 21.635], [7.447, 5.948, 23.483], [9.2, 8.432, 25.242], [7.442, 3.228, 23.304], [3.949, 5.945, 23.49], [3.994, 8.468, 21.119], [9.198, 7.066, 23.769], [7.181, 2.262, 19.673], [5.698, 5.629, 25.305], [9.216, 7.355, 21.582], [3.946, 9.723, 24.879], [1.154, 2.576, 19.433], [9.062, 1.039, 19.781], [2.192, 3.182, 25.261], [2.228, 9.808, 21.219], [7.497, 10.294, 19.422], [8.014, 4.977, 20.323], [7.449, 8.478, 23.29], [10.985, 7.558, 19.575], [10.654, 4.968, 20.173], [1.981, 5.137, 18.156], [9.461, 2.185, 18.161], [3.965, 2.058, 19.664], [5.7, 8.432, 25.242], [2.128, 7.325, 21.689], [7.188, 3.517, 21.21], [3.947, 11.2, 23.495], [2.451, 4.575, 21.153], [5.681, 9.84, 21.21], [5.697, 7.064, 23.769], [2.206, 11.283, 19.811], [10.167, 1.083, 15.723], [5.276, 11.158, 17.688], [9.261, 5.402, 15.044], [8.058, 9.15, 12.93], [2.42, 10.447, 12.444], [6.461, 5.605, 13.033], [4.505, 9.996, 14.269], [5.767, 5.999, 18.706], [7.02, 9.039, 16.852], [4.914, 4.183, 9.712], [2.87, 6.784, 15.332], [3.451, 3.018, 17.11], [2.49, 2.901, 13.253], [11.442, 8.798, 17.241], [5.644, 1.986, 21.696], [2.55, 11.004, 17.7], [7.217, 7.35, 14.789], [7.114, 2.819, 17.032]]}, "run_times": ["melt and quench of 2 cells with the learned potential PET-MAD, 64 runs (162 atoms): 3,650 to 7,437 s each on 4 vCPUs (AMD EPYC).", "r²SCAN relaxation, 106 runs (162 atoms): 187 to 972 s each on 16 vCPUs (AMD EPYC, Intel Xeon).", "HSE06 single point, 4 runs (162 atoms): 448 to 1,031 s each on 16 vCPUs (AMD EPYC, Intel Xeon).", "r²SCAN relaxation (162 atoms): 435 s on 16 vCPUs (AMD EPYC)."]}